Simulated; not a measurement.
{"formula": "Y2Ir4Ga3Ge", "space_group": "P-4m2", "property": "orbital make-up of the electronic states", "method": {"name": "r²SCAN, with Löwdin's projections of the states", "program": "our DFT code", "known_error": "In our tests on 61 crystals, our DFT code and VASP agreed within 0.05 eV on a centre and 1 point on a share nine times in ten, but another choice of orbitals often changes a share by 10 to 60% of itself, and typically moves a centre by 0.1 eV, or by 0.3 for an early metal's d and 0.7 for a metal's p."}, "notes": ["Our DFT code projects the states on free atoms' orbitals, made orthogonal by Löwdin's method, and our own script averages over energy, so counts and shares are approximate.", "A shell's centre is the mean energy of the middle 80% of its filled states, over all its element's atoms, and its marks are the means around their 10% and 90% points. Its count includes its share of the bonds, so a formally empty shell has one too.", "Energies are from the Fermi level, and states are counted down to −12 eV, or −17 for Y 4d, Ga 4s, Ga 4p, Ge 4s and Ge 4p. A shell may have gaps between its marks, so its centre is a mean and needn't be a level. Weight in a distant band can pull a mark far out, and the centre too.", "Densities of states are of both spins, and are converged to about 5%, except beside narrow peaks and in dips. Those at the Fermi level are averaged over about 0.1 eV, so beside a steep edge they take in its tail.", "The rest of the states lies in shells that aren't named, such as most elements' outer s, or in no orbital, as between the atoms. Most metals' empty p shells aren't projected on, so their neighbours' counts and shares take in part of that weight.", "The d shell of Y is wide enough to take in part of the neighbours' states, so its weight in the filled states and at the Fermi level can be too high.", "These states are calculated without spin–orbit coupling, which would split Ir 5d."], "structure": {"cell": {"a": 4.255, "c": 9.908}, "sites": [["Y", "2g", 0, 0.5, 0.2364], ["Ir", "1a", 0, 0, 0], ["Ir", "1b", 0.5, 0.5, 0], ["Ir", "2g", 0, 0.5, 0.6269], ["Ga", "1c", 0.5, 0.5, 0.5], ["Ga", "2g", 0, 0.5, 0.8719], ["Ge", "1d", 0, 0, 0.5]], "relaxed_in": "r²SCAN", "starting_structure": "a calculated one from the Alexandria database"}, "values": {"filled_shells": {"Y 4d": {"electrons_per_atom": 1.8, "centre_eV": -2.9, "lower_mark_eV": -7.2, "upper_mark_eV": -0.4}, "Ir 5d": {"electrons_per_atom": 8.1, "centre_eV": -2.8, "lower_mark_eV": -5.0, "upper_mark_eV": -1.3}, "Ga 4s": {"electrons_per_atom": 1.1, "centre_eV": -7.36, "lower_mark_eV": -9.2, "upper_mark_eV": -3.0}, "Ga 4p": {"electrons_per_atom": 2.2, "centre_eV": -3.6, "lower_mark_eV": -6.7, "upper_mark_eV": -0.7}, "Ge 4s": {"electrons_per_atom": 1.3, "centre_eV": -9.51, "lower_mark_eV": -11.1, "upper_mark_eV": -4.2}, "Ge 4p": {"electrons_per_atom": 2.7, "centre_eV": -4.22, "lower_mark_eV": -7.3, "upper_mark_eV": -0.9}}, "states_at_the_fermi_level_per_eV_per_atom": 0.47, "mean_states_per_eV_per_atom_in_ranges_from_the_fermi_level": {"−1.5 to 0 eV": 0.5, "−0.3 to 0 eV": 0.46, "0 to 0.3 eV": 0.47, "0 to 1.5 eV": 0.44}, "shares_at_the_fermi_level_percent": {"Ir 5d": 34, "Y 4d": 25, "Ga 4p": 20, "Ge 4p": 11, "Ga 4s": 3, "Ge 4s": 1, "the rest": 7}, "states_at_the_fermi_level_per_eV_per_atom_of_its_element": {"Y 4d": 0.59, "Ir 5d": 0.4, "Ga 4s": 0.042, "Ga 4p": 0.31, "Ge 4s": 0.032, "Ge 4p": 0.52}}, "ground_state": {"method": "r²SCAN", "program": "our DFT code", "energy_above_hull_meV_per_atom": 39, "magnetic_order": "none"}, "notes_on_the_results": {"notes": ["Within 1.5 eV of the Fermi level the density of states, per eV and atom and averaged over about 0.1 eV, is highest (0.89) at the lower end of that range. Within 1.5 eV of the Fermi level it is lowest (0.35) at +1.25 eV."]}, "run_times": {"this_property": ["Our DFT code, r²SCAN single point with density of states (10 atoms, 256 k-points, 1,792-point k-mesh for the density of states): 33 s on 16 vCPUs (AMD EPYC)."]}}